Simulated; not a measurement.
{"molecule": "Ir(MeCp)(cod)", "what": "The cross section and rate for the ionisation of (1,5-cyclooctadiene)(methylcyclopentadienyl)iridium by electrons, with its polarisability, in the gas", "formula": "C14H19Ir", "ligands": {"MeCp": "methylcyclopentadienyl", "cod": "1,5-cyclooctadiene"}, "about": "Each species is calculated as one molecule in vacuum, in its lowest form found. Molecules are chosen to fill series, and some have never been made.", "series": ["The ions of Ir(cod)X, in the gas", "The ions of Ir(MeCp)L (L neutral), in the gas"], "method": {"structure": "The lowest form found of the neutral, a singlet, from starts that the learned potential OrbMol-v2 proposed. It was relaxed in ωB97X-D3(BJ), in PySCF.", "cross_section": "The binary-encounter-Bethe (BEB) model of Kim and Rudd (Phys. Rev. A 50, 3954), a formula with no fitted constant, on the binding and kinetic energies of Hartree–Fock orbitals from PySCF 2.15.1. Those are in def2-TZVP. The level with the largest share (99%) of the orbital that ωB97X-D3(BJ)'s ion lacks is moved to ωB97M-V's vertical ionisation energy, as is any that lies above that, and the others keep Hartree–Fock's energies, which are often too deep. The rates depend strongly on those levels, so they're rougher than the peak. It's the total over all the ions that a collision gives, but leaves out excitation followed by autoionisation. Orbitals of like energies are listed together. Atoms beyond Ne have that basis uncontracted, and SBKJC core potentials, after Huo and Kim (Chem. Phys. Lett. 319, 576). Ionisation from those cores is left out.", "on_G₀W₀'s_levels": "The same sum, on ωB97X-D3(BJ)'s orbitals in that basis, with their binding energies from PySCF's G₀W₀ (density-fitted, by analytic continuation), and with no level moved. Each estimates a band of the photoelectron spectrum, without spin–orbit coupling, though beyond about 20 eV a real band often breaks up into satellites. Levels that DFT puts deeper than 40 eV only keep DFT's energies, and are marked so. A level's make-up is Löwdin's, in the free atoms' orbitals.", "dipole_and_polarisability": "ωB97M-V without its VV10 term, in PySCF, with all electrons in x2c-TZVPPall and diffuse functions. The polarisability is the electronic part alone, from the dipole in small static fields."}, "checks_against_measurements": ["On 1 measured peak cross section of a transition metal's compound, BEB on Hartree–Fock's levels is off by 0.30 Å² (2.0%), but that is too few to judge. BEB on G₀W₀'s levels is off by 9.7%.", "The rates, and the cross sections away from the peak, aren't checked.", "On 23 measured first photoelectron bands of transition metals' compounds (mostly closed shells), G₀W₀ is off by a mean of 0.25 eV (2.6%) and at most 0.7 eV, which passes the limit of 5% that was set beforehand. Their deeper levels aren't checked.", "On 16 measured polarisabilities (of hydrides, halides, three metallocenes and OsO4), ωB97M-V is off by a mean of 0.31 Å³ (3.6%), which passes the limit of 6% that was set beforehand, as do its trends. It had no case like this one, so this counts as unchecked."], "vertical_ionisation_energy_eV": {"ωB97M-V": 7.1, "PBE0-D3(BJ)": 6.96, "r²SCAN-D4": 6.88, "B2GP-PLYP-D3(BJ)": 7.06}, "Hartree–Fock_orbitals_[binding_eV,kinetic_eV,electrons]": [[7.4, 35.7, 2, "moved to the ionisation energy"], [9.0, 31.8, 2], [9.5, 55.5, 2], [9.8, 47.5, 2], [10.0, 50.4, 2], [10.6, 40.1, 4], [11.1, 40.9, 2], [12.0, 35.2, 4], [12.9, 30.3, 2], [13.2, 34.8, 2], [13.5, 32.9, 4], [13.8, 35.0, 2], [14.3, 31.9, 2], [14.4, 36.8, 2], [15.2, 32.7, 4], [15.5, 29.8, 6], [16.0, 28.1, 4], [16.4, 27.1, 2], [16.8, 25.3, 2], [17.9, 27.3, 2], [18.8, 30.8, 4], [20.1, 33.8, 4], [20.6, 35.2, 2], [21.6, 36.1, 2], [24.1, 37.0, 2], [24.9, 38.2, 4], [26.5, 41.0, 2], [27.9, 37.9, 6], [30.0, 35.0, 2], [32.4, 37.7, 2], [65.8, 59.9, 6], [113.3, 45.7, 2], [305.5, 435.9, 28]], "BEB_cross_section_Å²": {"8 eV": 0.248, "10 eV": 1.05, "12 eV": 2.9, "15 eV": 6.75, "20 eV": 14.8, "30 eV": 26.8, "50 eV": 36.8, "70 eV": 38.9, "100 eV": 37.8, "200 eV": 30.0, "500 eV": 17.6, "1000 eV": 10.7}, "its_peak": {"eV": 74, "Å²": 38.9}, "BEB_rate_coefficient_for_Maxwellian_electrons_m³_per_s": {"kT = 2 eV": {"value": 1.7e-15, "with_the_methods'_highest_and_lowest_ionisation_energies": [1.7e-15, 1.8e-15]}, "kT = 3 eV": {"value": 1e-14, "with_the_methods'_highest_and_lowest_ionisation_energies": [1e-14, 1.1e-14]}, "kT = 5 eV": {"value": 5.8e-14, "with_the_methods'_highest_and_lowest_ionisation_energies": [5.8e-14, 5.9e-14]}, "kT = 10 eV": {"value": 2.8e-13, "with_the_methods'_highest_and_lowest_ionisation_energies": [2.8e-13, 2.8e-13]}}, "on_G₀W₀'s_levels": {"G₀W₀_levels_[binding_eV,kinetic_eV,electrons,make-up]": [[7.1, 38.2, 2, "75% C 2p"], [7.5, 54.6, 2, "80% Ir 5d"], [7.9, 52.9, 2, "69% Ir 5d, 22% C 2p"], [8.6, 35.1, 2, "84% C 2p"], [8.6, 49.0, 2, "66% Ir 5d, 27% C 2p"], [9.5, 37.0, 2, "69% C 2p"], [9.9, 38.4, 2, "65% C 2p, 20% H 1s"], [10.1, 41.8, 2, "58% C 2p, 36% Ir 5d"], [10.9, 36.1, 4, "73% C 2p, 24% H 1s"], [12.0, 31.1, 2, "57% C 2p, 40% H 1s"], [12.1, 37.1, 2, "71% C 2p"], [12.3, 33.3, 4, "68% C 2p, 22% H 1s"], [12.6, 35.7, 2, "71% C 2p, 26% H 1s"], [12.9, 38.6, 2, "85% C 2p"], [13.0, 31.7, 2, "79% C 2p"], [13.6, 34.9, 2, "73% C 2p, 21% H 1s"], [14.0, 30.7, 8, "69% C 2p, 24% H 1s"], [14.6, 29.1, 4, "68% C 2p, 24% H 1s"], [15.0, 26.9, 4, "68% C 2p, 20% H 1s"], [16.1, 29.8, 2, "54% C 2p, 28% H 1s"], [16.7, 27.8, 2, "54% C 2p, 28% H 1s"], [16.9, 33.0, 2, "58% C 2p, 20% H 1s"], [17.7, 35.8, 2, "44% C 2p, 29% C 2s"], [17.8, 32.0, 2, "51% C 2p, 25% H 1s"], [18.1, 35.9, 2, "51% C 2p, 24% C 2s"], [19.0, 37.0, 2, "40% C 2p, 31% C 2s"], [20.9, 38.0, 2, "46% C 2s, 31% C 2p"], [21.5, 39.0, 4, "46% C 2s, 32% C 2p"], [22.6, 41.8, 2, "54% C 2s, 30% C 2p"], [23.8, 38.7, 6, "61% C 2s"], [25.4, 35.5, 2, "68% C 2s"], [27.1, 38.2, 2, "62% C 2s, 25% C 2p"], [59.0, 60.4, 6, "98% Ir 5p", "DFT's"], [102.1, 46.7, 2, "95% Ir 5s", "DFT's"], [279.6, 435.5, 28, "99% C 1s", "DFT's"]], "BEB_cross_section_Å²": {"8 eV": 0.336, "10 eV": 2.1, "12 eV": 4.81, "15 eV": 10.3, "20 eV": 20.3, "30 eV": 34.2, "50 eV": 44.6, "70 eV": 46.3, "100 eV": 44.5, "200 eV": 34.7, "500 eV": 20.2, "1000 eV": 12.2}, "its_peak": {"eV": 69, "Å²": 46.3}, "BEB_rate_coefficient_for_Maxwellian_electrons_m³_per_s": {"kT = 2 eV": 2.7e-15, "kT = 3 eV": 1.6e-14, "kT = 5 eV": 8.2e-14, "kT = 10 eV": 3.6e-13}, "agreement": "Its first level, at 7.13 eV, is 1% below ωB97M-V's vertical ionisation energy without its spin–orbit shift. Its peak is 19% above that on Hartree–Fock's levels, and its rate at kT = 3 eV is 53% above theirs."}, "in_ωB97M-V": {"dipole_moment_D": 1.37, "mean_polarisability_Å³": 27.6}, "atoms_in_ωB97X-D3(BJ)_Å": "Ir 0.000 0.000 0.000; C -1.870 0.034 -1.271; C -1.514 -1.342 -1.047; C -1.208 -2.352 -2.114; C -1.570 -1.581 0.357; C -1.918 -0.342 1.001; C -2.151 0.648 -0.018; H -1.927 0.514 -2.248; H -0.728 -1.876 -2.981; H -2.133 -2.837 -2.465; H -0.533 -3.133 -1.735; H -1.375 -2.532 0.850; H -2.063 -0.202 2.072; H -2.475 1.675 0.141; C 1.745 2.367 0.772; C 2.313 1.955 -0.594; C 1.431 0.896 -1.259; C 1.690 -0.515 -1.125; C 2.823 -1.090 -0.288; C 2.815 -0.525 1.139; C 1.404 -0.102 1.556; C 0.927 1.249 1.397; H 2.545 2.704 1.459; H 1.070 3.227 0.635; H 2.385 2.836 -1.251; H 3.342 1.574 -0.497; H 0.983 1.212 -2.208; H 1.426 -1.137 -1.990; H 3.800 -0.932 -0.782; H 2.672 -2.181 -0.243; H 3.502 0.332 1.231; H 3.193 -1.282 1.845; H 1.001 -0.653 2.414; H 0.216 1.599 2.157", "run_times": ["ωB97X-D3(BJ) relaxations of a neutral species, with its vibrations, and its single points in four functionals and with spin–orbit coupling, and its ions at that structure, its Hartree–Fock orbitals and its dipole in small fields, in PySCF (34 atoms): 2,509 s on 32 vCPUs (AMD EPYC).", "ωB97X-D3(BJ) single points of a neutral and its cation, with the neutral's Hartree–Fock orbitals and G0W0 levels, in PySCF (34 atoms): 574 s on 32 vCPUs (Intel Xeon)."]}